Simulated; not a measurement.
{"formula": "Mn2HfSe6", "space_group": "C2/m", "property": "band gap and magnetic moments under pressure", "method": {"name": "r²SCAN+rVV10, from cells of slightly less and more volume with the shape and atoms relaxed, at 0 K", "program": "dft", "known_error": "In our tests of r²SCAN on nine mostly stiff crystals without moments, the gap's dE/d ln V was on average 1.0 eV from the measured one and its dE/dP 7 meV per GPa, though a soft crystal's error per GPa can be many times that, and those tests say nothing of a magnet's slopes."}, "notes": ["Its molecules, chains or layers are only weakly bound to one another, so the modulus, and any slope per GPa, is rough.", "The remaining notes are on the crystal's structure and ground state.", "r²SCAN+rVV10 can choose the wrong magnetic order, or give one to a crystal that really has none."], "caution": "Some of these results are doubtful; see the notes after them.", "values": {"gap_slope_with_pressure_meV_per_GPa": null, "gap_slope_with_log_volume_eV": null, "least_direct_gap_slope_with_log_volume_eV": 0.42, "log_moment_slope_with_log_volume": 0.31, "hydrostatic_bulk_modulus_GPa": 27.5}, "structure": {"cell": {"a": 13.764, "b": 3.631, "c": 8.472, "beta": 106.5}, "sites": [["Mn", "4i", 0.332, 0, 0.6701], ["Hf", "2a", 0, 0, 0], ["Se", "4i", 0.1503, 0, 0.521], ["Se", "4i", 0.1987, 0, 0.1457], ["Se", "4i", 0.478, 0, 0.2144]], "relaxed_in": "r²SCAN+rVV10", "starting_structure": "a calculated one from the Alexandria database"}, "ground_state": {"method": "r²SCAN+rVV10", "program": "dft", "energy_above_hull_meV_per_atom": 26, "band_gap_eV": 0.24, "band_gap_with_spin_orbit_eV": 0.12, "magnetic_order": "antiferromagnetic"}, "notes_on_the_results": {"notes": ["With 1% less and more volume (steps of 0.01 in ln V), and the shape and atoms relaxed, in the same magnetic order, the pressure changes by +0.29 and −0.26 GPa, which is a bulk modulus of 27.5 GPa. Each 1% of volume changes a by 0.64%, b by 0.12% and c by 0.40%, and the angles too.", "The r²SCAN+rVV10 gap changes by −19 meV when squeezed and by +14 meV when stretched. Those make no single slope. The squeezed side alone gives a dE/d ln V of 1.86 eV and the stretched side 1.43, and neither counts as a result.", "The least direct gap changes by −4 meV when squeezed and by +4 meV when stretched, so its dE/d ln V is 0.42 eV and its dE/dP is −15.4 meV per GPa.", "The integral of the spin density's size, which is 0.90 μB per atom, changes by −0.31% when squeezed and by +0.31% when stretched, so d ln m/d ln V is 0.31.", "A slope of under 1 eV in the volume is within the method's error, so even its sign is unsure.", "Spin–orbit coupling more than halves the gap in r²SCAN+rVV10, so these values, which leave it out, may be far off.", "The remaining notes are on the crystal's structure and ground state.", "The ground state's band edges weren't searched for again with spin–orbit coupling, so its gap with that may be too wide.", "Calculated moments can open a gap as narrow as this crystal's in one that is really a metal, as r²SCAN's do in TaSe₂, though a real gap may also be wider."]}, "run_times": {"this_property": ["r²SCAN+rVV10 relaxation in a fixed cell, 9 runs (18 atoms, 108 k-points, spin-polarised): from 34 s (1 step) to 1.8 min (4 steps) on 16 vCPUs (AMD EPYC), summing to 9.3 min.", "r²SCAN+rVV10 single point with band energies, 3 runs (18 atoms, 108 k-points, bands at 114 k-points, spin-polarised): 66 s to 1.7 min each on 16 vCPUs (AMD EPYC), summing to 4.0 min.", "Together these used 3.6 vCPU-hours."]}}